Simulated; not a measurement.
{"formula": "Y3Al5O12", "space_group": "Ia-3d", "property": "relaxed structure and ground state", "method": {"name": "r²SCANh", "program": "dft", "in_general": "The crystal is relaxed with density functional theory in a plane-wave PAW code, using r²SCANh, a hybrid of r²SCAN with a tenth of exact exchange, with spin. DFT starts from a learned potential's guess (PET-MAD or PET-OMat) where that lies near the starting structure, and from the starting structure too where the guess goes far. A few collinear magnetic orders are tried wherever a moment survives, and the relaxation keeps the starting symmetry unless such an order lowers it. All this is at 0 K, for perfectly ordered crystals, without zero-point energy, spin–orbit coupling, a Hubbard U or long-range dispersion forces. Here r²SCAN relaxes each crystal first and searches its magnetic orders. r²SCANh then relaxes it again on a coarser k-mesh, and its energy is corrected to the usual mesh by the change that r²SCAN shows between the two. That leaves an error of about 2 meV per atom in an insulator, and up to 20 in a metal. Where both functionals give a crystal no moments and a gap of over 0.15 eV, and r²SCAN shows that the coarser mesh displaces its structure, that is corrected in the same way."}, "values": {"volume_Å3_per_atom": 10.76, "density_g_per_cm3": 4.58, "formation_energy_eV_per_atom": -3.607, "band_gap_eV": 6.01, "least_direct_gap_eV": 6.01, "magnetic_order": "none"}, "structure": {"cell": {"a": 11.984}, "sites": [["Y", "24c", 0.125, 0, 0.25], ["Al", "16a", 0, 0, 0], ["Al", "24d", 0.375, 0, 0.25], ["O", "96h", 0.0307, 0.0504, 0.649]], "relaxed_in": "r²SCANh", "starting_structure": "a measured one from the Crystallography Open Database", "before_relaxation": {"space_group": "Ia-3d", "cell": {"a": 12}, "sites": [["Y", "24c", 0.125, 0, 0.25], ["Al", "16a", 0, 0, 0], ["Al", "24d", 0.375, 0, 0.25], ["O", "96h", 0.0303, 0.0506, 0.6488]]}}, "measured": ["Measured at an unlisted temperature: a = 12.000 Å (Dobrzycki et al., Inorganic Chemistry, 2004; COD 4312143). The relaxed volume is 0.4% smaller. In the measured cell, the relaxed fractional coordinates put every atom within 0.01 Å of its measured place."], "notes_on_the_results": {"notes": ["Relaxed Y₃Al₅O₁₂: space group Ia-3d, 80 atoms in the primitive cell, 10.76 Å³ per atom, 4.58 g/cm³", "Neighbours: Y has 8 O (4 at 2.30 and 4 at 2.44 Å). Al1 has 6 O at 1.92 Å [AlO₆ octahedron, angles 87 to 93°]. Al2 has 4 O at 1.76 Å [AlO₄ tetrahedron, angles 100 to 114°]. O has 2 Al at 1.76 and 1.92 Å (131° apart) and 2 Y at 2.30 and 2.44 Å. The shortest Y–Al distance is 3.00 Å, Al–Al 3.35 Å and Y–Y 3.67 Å.", "Formation energy: −3.607 eV per atom, from hcp Y (space group P6_3/mmc, ferromagnetic in the lowest state that our search found in r²SCANh, unlike the real metal; the moments lower it by about 75 meV per atom), fcc Al (space group Fm-3m) and O₂ molecules.", "Magnetism: no moments.", "r²SCAN had relaxed the crystal to 10.83 Å³ per atom.", "Band gap (r²SCANh): 6.01 eV, direct, at Γ. On this structure r²SCAN's gap is 5.11 eV, and direct."]}, "run_times": {"this_calculation": ["The learned potential PET-MAD, first guess at the structure, which DFT may not use (80 atoms): 15 s on 4 vCPUs (AMD EPYC).", "r²SCAN single point, 3 runs (80 atoms): from 12 s (3×3×3 k-mesh, spin-polarised) to 16 s (4×4×4 k-mesh) on 16 vCPUs, summing to 42 s.", "r²SCAN single point (80 atoms, 2×2×2 k-mesh): 17 s on 4 vCPUs (Intel Xeon).", "r²SCAN relaxation (80 atoms, 3×3×3 k-mesh, 5 steps): 9 s on 16 vCPUs (AMD EPYC).", "r²SCANh relaxation (80 atoms, 2×2×2 k-mesh, 5 steps): 51 s on 32 vCPUs (AMD EPYC).", "r²SCAN single point with band energies, 3 runs (80 atoms, 3×3×3 k-mesh): from 16 s to 21 s (both of those: bands at 8 k-points) on 16 vCPUs, summing to 57 s.", "r²SCANh single point (80 atoms, 2×2×2 k-mesh): 46 s on 16 vCPUs (Intel Xeon).", "Together these used 70 vCPU-minutes."]}}